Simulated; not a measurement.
{"formula": "KCdScCl6", "space_group": "P-31c", "property": "spin–orbit splittings at the band edges", "method": {"name": "r²SCAN with spin–orbit coupling", "program": "dft", "known_error": "In our tests on 11 semiconductors with no atom heavier than tellurium, r²SCAN's split-off energies were typically 5% under the measured ones (in Carrier and Wei, arXiv:cond-mat/0403409), while its gaps are usually too narrow, and its spin splittings have had only one test against measurement (Sakano et al., arXiv:1205.3005)."}, "notes": ["The bands, and so the gap, were made self-consistent with spin–orbit coupling, with no atom moved.", "The crystal has an inversion, which with time reversal keeps every level twofold, so no band's spins are split.", "The remaining notes are on the crystal's structure and ground state.", "The gap of a halide in r²SCAN+rVV10 is typically 25 to 35% too narrow, by our tests."], "structure": {"cell": {"a": 6.664, "c": 13.168}, "sites": [["K", "2b", 0, 0, 0], ["Cd", "2c", "1/3", "2/3", 0.25], ["Sc", "2d", "2/3", "1/3", 0.25], ["Cl", "12i", 0.0149, 0.3783, 0.6395]], "relaxed_in": "r²SCAN+rVV10", "starting_structure": "a calculated one from the Alexandria database"}, "values": {"r²SCAN_gap_without_the_coupling_eV": 4.22, "r²SCAN_gap_with_the_coupling_eV": 4.19, "valence_top_at": "Γ", "conduction_bottom_at": "Γ", "valence_spin_splitting_meV": 0, "valence_spin_splitting_coefficient_α_eV_Å": 0, "conduction_spin_splitting_meV": 0, "conduction_spin_splitting_coefficient_α_eV_Å": 0}, "ground_state": {"method": "r²SCAN+rVV10", "program": "dft", "energy_above_hull_meV_per_atom": 10, "magnetic_order": "none"}, "notes_on_the_results": {"notes": ["Without the coupling, neither edge is a threefold level that lies clear of the other bands, so no split-off energy is given."]}, "run_times": {"this_property": ["r²SCAN single point, 2 runs (18 atoms): 11 s (32 k-points) and 22 s (108 k-points) on 4 vCPUs (AMD EPYC).", "r²SCAN single point with band energies (18 atoms, 32 k-points, bands at 30 k-points): 9 s on 16 vCPUs (AMD EPYC).", "r²SCAN single point with band energies (18 atoms, 32 k-points, bands at 14 k-points): 22 s on 4 vCPUs (AMD EPYC).", "r²SCAN+SOC single point with band energies (18 atoms, 32 k-points, with a search for the band edges over many further k-points): 14 s on 16 vCPUs (AMD EPYC).", "Together these used 9.8 vCPU-minutes."]}}